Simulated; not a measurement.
{"formula": "BN", "space_group": "F-43m", "property": "a dopant's or impurity's charge states, levels and formation energy", "of": {"defect": "Pb on B's site"}, "series": ["Guests on B's site in BN (F-43m)", "Pb on B's site in different crystals"], "results": {"r²SCAN": {"method": {"name": "r²SCAN supercell at one k-point, searched from several starting structures in PBEsol, corrected for its size, and set against HSE06's band edges, with the energies of the states that are stable or nearly so from a larger supercell of 280 atoms", "program": "VASP 6.6.1 for the supercells and the alignment of the band edges, and our DFT code for the host's permittivities, gap in HSE06 and competing phases, with our own scripts for the search, the relaxations and the size correction", "known_error": "As it's run here, 16 levels of single donors were 0.12 eV from measured ones on average, or 39% of their mean depth. It gave no value for 4 more, which may be the harder ones. The tests of the method as it's run here weren't blind: the calculation, and our rules for which values count, were refined after results on those cases had been seen, though nothing was fitted to them. With earlier builds and no larger supercell, a blind test missed our pass mark on 20 donors, whose depths were 0.15 eV from measured ones on average (75% of the mean depth). Formation energies were checked only for 8 interstitial 3d metals in Si, and were 0.43 eV (16%) from measured ones on average, and mostly too low.", "formation_energies": "They are VASP's, all lowered by 0.19 eV, which is our DFT code's difference from it on single points at a charge of +1, each with its own elements. That is because VASP's PAW files here are lighter."}, "values": {"host_band_gap_in_HSE06_eV": 5.79, "stable_charges": [1, 0], "further_charges_may_be_stable": true, "transition_levels": [{"charges": "+1/0", "above_valence_band_eV": null, "below_conduction_band_eV": null}], "formation_energy_with_fermi_level_at_valence_band_top_eV": {"+1": 10.14, "0": null}, "formation_energy_with_fermi_level_in_mid_gap_eV": 13.03, "growth_for_these_energies": {"favours_the_defect": "most", "chemical_potentials_from_elements_at_0_K_eV": {"Pb": 0.0, "B": -1.6}, "in_equilibrium_with": ["N₂ gas at 1000 K and 1 bar", "elemental Pb"]}, "unpaired_electrons": {"+1": 0, "0": 1}}, "bader_charges": {"method": "Bader's partition of r²SCAN's density in our DFT code, on VASP's structures and spins, in units of e. They are usually much smaller than formal charges.", "by_the_cell's_charge": {"+1": {"guest": 1.84, "atom_that_it_replaces": 2.26, "nearest_neighbours": [{"element": "N", "count": 4, "mean_charge": -2.01, "in_the_perfect_crystal": -2.26}]}}}, "second_code": {"method": "Our DFT code repeated the stable states in r²SCAN as single points on VASP's structures and spins, with its own PAW files and its own energies of the elements. It then searched each for a lower electronic state, with the spin free and the atoms held. The structures, the band edges, any change in a larger supercell and any hydrogen-like estimate are taken from the first calculation, so those aren't checked. For a localised carrier only the closed shell at its structure was repeated, since its energy is taken from that.", "formation_energy_from_the_elements_in_mid_gap": {"VASP_eV": 14.82, "dft_eV": 14.63, "difference_as_percent": -1.3}, "search_by_charge": {"+1": "It found no state more than 0.05 eV lower."}}}, "HSE06": {"method": {"name": "HSE06 supercell at one k-point, with the atoms relaxed from where r²SCAN left them after a search in PBEsol, and corrected for its size, with r²SCAN's changes of energy in a larger supercell of 280 atoms", "program": "Our DFT code, after the semilocal runs in VASP 6.6.1, with our own scripts for the search, the relaxations and the size correction", "known_error": "As it's run here, 19 levels of single donors were 0.10 eV from measured ones on average, or 32% of their mean depth. It gave no value for 1 more, which may be the harder ones. The tests of the method as it's run here weren't blind: the calculation, and our rules for which values count, were refined after results on those cases had been seen, though nothing was fitted to them. With an earlier build of VASP, no larger supercell and the atoms held, a blind test missed our pass mark on 20 donors, whose depths were 0.13 eV from measured ones on average (59% of the mean depth)."}, "values": {"host_band_gap_eV": 5.79, "stable_charges": [1, 0], "further_charges_may_be_stable": true, "transition_levels": [{"charges": "+1/0", "above_valence_band_eV": 4.91, "below_conduction_band_eV": 0.88}], "capture_of_a_carrier": {"charge_before": 0, "captures": "hole", "zero_phonon_line_eV": 4.91, "relaxation_energy_eV": 0.6, "mean_phonon_energy_meV": 133, "huang_rhys_factor": 4.5, "classical_barrier_to_nonradiative_capture_eV": 7.74, "emission_peak_if_radiative_eV": 4.31, "emission_width_at_300_K_eV": 0.67}}}, "DD-RSH-CAM": {"method": {"name": "DD-RSH-CAM supercell at one k-point, with the atoms relaxed from where r²SCAN left them after a search in PBEsol, and corrected for its size, with r²SCAN's changes of energy in a larger supercell of 280 atoms", "program": "Our DFT code, after the semilocal runs in VASP 6.6.1, with our own scripts for the search, the relaxations and the size correction", "known_error": "As it's run here, 20 levels of single donors were 0.15 eV from measured ones on average, or 50% of their mean depth, and mostly too deep. The tests of the method as it's run here weren't blind: the calculation, and our rules for which values count, were refined after results on those cases had been seen, though nothing was fitted to them. With an earlier build of VASP, no larger supercell and the atoms held, a blind test missed our pass mark on 17 donors, whose depths were 0.19 eV from measured ones on average (79% of the mean depth)."}, "values": {"host_band_gap_eV": 6.54, "stable_charges": [1, 0], "further_charges_may_be_stable": true, "transition_levels": [{"charges": "+1/0", "above_valence_band_eV": 5.48, "below_conduction_band_eV": 1.06}], "capture_of_a_carrier": {"charge_before": 0, "captures": "hole", "zero_phonon_line_eV": 5.48, "relaxation_energy_eV": 0.6, "mean_phonon_energy_meV": 135, "huang_rhys_factor": 4.5, "classical_barrier_to_nonradiative_capture_eV": 9.94, "emission_peak_if_radiative_eV": 4.88, "emission_width_at_300_K_eV": 0.67}}}}, "agreement": "The functionals r²SCAN, HSE06 and DD-RSH-CAM agree that this defect can turn positive (a donor level), and that it is stable at a charge of +1 and 0. A level counts here however deep it is, and needn't dope the crystal. Further charges may be stable in each. The one level that can be compared is (+1/0): HSE06 and DD-RSH-CAM put it 85% and 84% of the way up their gaps, and differ by 1% of the gap. Levels that aren't settled in r²SCAN are left out of this comparison, and may differ more. These results aren't independent: the hybrids start from r²SCAN's structures and spins, or from each other's, and try no other charge, and r²SCAN takes HSE06's band edges.", "formation_energy_from_the_elements_in_mid_gap": {"about": "The guest comes from its element at 0 K, and any atom that it replaces returns to its own, so no compound limits their chemical potentials. The Fermi level is in the middle of HSE06's gap, and each method has its own lowest charge there. The elements have r²SCAN's structures and magnetic orders in each method, but for weak moments and moves worth under 0.05 eV, and any change that r²SCAN found in a larger supercell is added in each. Unless it's noted otherwise, the r²SCAN and rev-vdW-DF2 values are VASP's, shifted by our DFT code's difference from it on single points in r²SCAN. The HSE06 value comes from the same code and supercells as its levels, with no dispersion forces. The rev-vdW-DF2 value comes from single points in VASP on r²SCAN's structures and spins, at each charge within 0.5 eV of the lowest in r²SCAN. HSE06's and rev-vdW-DF2's formation energies haven't been checked against measurements.", "r²SCAN": {"program": "VASP, shifted towards our DFT code", "charge": 1, "energy_eV": 14.63}, "HSE06": {"program": "our DFT code", "charge": 1, "energy_eV": 14.53, "by_charge_with_fermi_level_at_valence_band_top_eV": {"+1": 11.63, "0": 16.55}}, "rev-vdW-DF2": {"program": "VASP, shifted towards our DFT code", "charge": 1, "energy_eV": 14.61}, "agreement": {"on_the_sign": "they agree", "spread_eV": 0.1, "spread_as_percent_of_the_mean_size": 1}}, "explaining_quantities": {"about": "These are for the first supercell, and the charges that came out stable, except those whose energy is only an estimate. Each functional relaxes from the last one's structure, and stops once it's predicted to gain under 8 meV more (16 in r²SCAN, after its first step), so distances may be a few hundredths of an Å off its own minimum, or still the last one's. One k-point can split bonds that should be equal, by as much as 6% for a soft centre in a narrow gap, and so a splitting of that size doesn't show a real distortion. A guest's move off its site may be false too. Orbitals are Kohn–Sham ones at the supercell's one k-point, which misses the band edges, and count from that functional's own valence-band top with no correction for the cell's charge, so they aren't transition levels. The nearest atoms needn't all be bonded.", "host_band_edges_on_r²SCAN's_structure_with_the_mean_potentials_aligned": {"r²SCAN": {"valence_band_top_eV": 0.0, "conduction_band_bottom_eV": 4.98}, "HSE06": {"valence_band_top_eV": -0.7, "conduction_band_bottom_eV": 5.09}}, "host_static_permittivity_in_r²SCAN_principal_values": [6.9, 6.9, 6.9], "r²SCAN": {"moments_and_shares": "within VASP's atomic spheres", "nearest_atoms_of_the_replaced_atom_Å": {"N": [1.56, 1.56, 1.56, 1.56]}, "by_charge": {"+1": {"nearest_atoms_Å": {"N": [1.93, 1.93, 1.93, 1.94]}, "guest_off_its_site_Å": 0.01, "largest_move_of_a_host_atom_Å": 0.37, "the_cell's_moment_μB": 0, "highest_filled_orbital": {"eV": -0.16, "percent_on_the_guest": 2}, "lowest_empty_orbital": {"eV": 4.75, "percent_on_the_guest": 28}}, "0": {"is_settled": false, "nearest_atoms_Å": {"N": [1.98, 1.99, 1.99, 1.99]}, "guest_off_its_site_Å": 0.01, "largest_move_of_a_host_atom_Å": 0.43, "percent_of_the_trapped_carrier_on_the_guest": 29}}}, "HSE06": {"moments_and_shares": "Hirshfeld's and Voronoi's, in our DFT code", "nearest_atoms_of_the_replaced_atom_Å": {"N": [1.56, 1.56, 1.56, 1.56]}, "by_charge": {"+1": {"nearest_atoms_Å": {"N": [1.93, 1.93, 1.93, 1.93]}, "guest_off_its_site_Å": 0.01, "largest_move_of_a_host_atom_Å": 0.37, "the_cell's_moment_μB": 0, "highest_filled_orbital": {"eV": -0.2, "percent_on_the_guest": 1}, "lowest_empty_orbital": {"eV": 5.84, "percent_on_the_guest": 26}}, "0": {"nearest_atoms_Å": {"N": [1.98, 1.98, 1.98, 1.99]}, "guest_off_its_site_Å": 0.0, "largest_move_of_a_host_atom_Å": 0.42, "the_cell's_moment_μB": 1, "moment_on_the_guest_μB": 0.26, "highest_filled_orbital": {"eV": 4.89, "percent_on_the_guest": 27}, "lowest_empty_orbital": {"eV": 6.44, "percent_on_the_guest": 16}}}}, "DD-RSH-CAM": {"moments_and_shares": "Hirshfeld's and Voronoi's, in our DFT code", "nearest_atoms_of_the_replaced_atom_Å": {"N": [1.56, 1.56, 1.56, 1.56]}, "by_charge": {"+1": {"nearest_atoms_Å": {"N": [1.92, 1.93, 1.93, 1.93]}, "guest_off_its_site_Å": 0.01, "largest_move_of_a_host_atom_Å": 0.37, "the_cell's_moment_μB": 0, "highest_filled_orbital": {"eV": -0.21, "percent_on_the_guest": 1}, "lowest_empty_orbital": {"eV": 6.78, "percent_on_the_guest": 25}}, "0": {"nearest_atoms_Å": {"N": [1.98, 1.98, 1.98, 1.99]}, "guest_off_its_site_Å": 0.0, "largest_move_of_a_host_atom_Å": 0.42, "the_cell's_moment_μB": 1, "moment_on_the_guest_μB": 0.26, "highest_filled_orbital": {"eV": 5.06, "percent_on_the_guest": 28}, "lowest_empty_orbital": {"eV": 7.29, "percent_on_the_guest": 5}}}}}, "structure": {"host": {"relaxed_in": "r²SCAN", "relaxed_by": "our DFT code", "cell": {"a": 3.61}, "sites": [["B", "4a", 0, 0, 0], ["N", "4c", 0.25, 0.25, 0.25]], "starting_structure": "a measured one from the Crystallography Open Database"}, "defect_in_r²SCAN": {"supercell_vectors_Å": [[-7.219, 0.0, 7.219], [0.0, 7.219, 7.219], [-7.219, 7.219, 0.0]], "the_16_nearest_atoms_from_the_guest_by_charge_Å": {"+1": [["N", 1.12, -1.12, -1.11], ["N", -1.12, 1.12, -1.11], ["N", -1.11, -1.11, 1.13], ["N", 1.11, 1.11, 1.13], ["B", 0.03, -1.88, -1.87], ["B", -1.88, 0.03, -1.87], ["B", 1.88, -0.02, -1.87], ["B", -0.02, 1.88, -1.87], ["B", -1.87, -1.87, 0.03], ["B", -1.87, 1.88, -0.01], ["B", 1.88, -1.88, -0.01], ["B", 1.87, 1.88, 0.03], ["B", -1.87, -0.02, 1.88], ["B", -0.02, -1.87, 1.88], ["B", 0.02, 1.87, 1.88], ["B", 1.87, 0.02, 1.88]], "0, not settled": [["N", 1.14, -1.15, -1.14], ["N", 1.14, 1.15, 1.15], ["N", -1.15, 1.15, -1.14], ["N", -1.15, -1.15, 1.15], ["B", 1.86, -0.04, -1.86], ["B", 1.86, -1.87, -0.03], ["B", 0.03, -1.87, -1.86], ["B", -0.04, 1.87, -1.86], ["B", -1.87, 0.04, -1.86], ["B", 1.86, 1.87, 0.04], ["B", -1.87, 1.87, -0.03], ["B", 1.86, 0.04, 1.87], ["B", 0.03, 1.87, 1.87], ["B", -0.04, -1.87, 1.87], ["B", -1.87, -1.87, 0.04], ["B", -1.87, -0.04, 1.87]]}}}, "notes": {"on all the methods": ["Charges from +1 to −1 were calculated, in a supercell of 128 atoms whose images lie 10.2 Å apart. There, at one mean-value k-point, away from Γ, VASP relaxed 13 defect structures with PBEsol, and then, with r²SCAN, the best at each charge that the defect held. A relaxation stops, often at its first step in the second functional, once it is predicted to gain under 4 meV more in the first or 8 meV in the second (16 after its first step), and that gain is counted. One that runs out of steps may have up to 50 meV left. The size correction (after Kumagai and Oba) uses a static permittivity of 6.9. Of the structures in PBEsol, 4 began from random distortions, at a charge of +1. Where PBEsol left other forms near the best there, the lowest few were relaxed in r²SCAN too. That stage found no clearly lower state that is counted.", "Spin–orbit coupling is left out, and could move a level in the 6p shell of Pb by half an eV or more, though hardly one in its 6s shell.", "Only the nearest neighbours are listed, so longer bonds may be left out.", "Every value leaves out spin–orbit coupling, which in r²SCAN hardly changes the host's gap.", "The host was relaxed with its symmetry kept. On a coarser k-mesh that both codes took, VASP's gap with the supercell's PAW files differs from our DFT code's in HSE06 by −0.008 eV (−0.1%), and in DD-RSH-CAM by −0.005 eV (−0.1%).", "DD-RSH-CAM's share of exact exchange comes from the electronic permittivity in r²SCAN, and wasn't made self-consistent. Fitted to the screening in the random-phase approximation on r²SCAN's bands, its inverse range is 1.65 Å⁻¹.", "The search can still miss a lower structure. In 91 settled defects of a random sample, twelve further random starting structures at each charge that they held lowered the least energy at some Fermi level by over 0.1 eV in 11, in r²SCAN's first supercell. The median of those falls was 0.4 eV (17% of the gap), and the largest 1.9 eV. Counting unstable charges too, 27 of 424 states fell by over 0.1 eV. This record's values include no such further random structures.", "To scale any error here, 0.1 eV is 1.7% of this crystal's gap in HSE06. The tests and other runs of ours that the methods' notes cite mostly used earlier builds of the programs."], "on r²SCAN": ["Aligned by the mean electrostatic potential, HSE06's valence-band top lies 0.70 eV below r²SCAN's, and its conduction-band bottom 0.11 eV above r²SCAN's, whose gap is 4.98 eV with the supercell's settings. Unless it is said below, a deep level stays put while those edges move, so its depth changes by that edge's shift.", "With r²SCAN, VASP also relaxed the states that are stable or nearly so in a larger supercell, of 280 atoms whose images lie 13.0 Å apart, and corrected them likewise. That changed their energies by −0.43 eV at +1 and −0.60 eV at 0 with the electron trapped. The results include those changes, while the structures and the relaxation that follows a capture are the first cell's. Any other charge takes the change of the nearest one that was repeated without a trapped carrier. Counting from the valence-band top, the first cell alone gave (+1/0) at 4.42 eV. Not all of that is settled. A still larger cell might move (+1/0) and the formation energy by up to as much again, either way.", "It isn't known whether the defect can turn negative.", "At a charge of +1, it has 4 N at 1.93 Å, where B had 4 N at 1.56 Å. At a charge of 0 the defect has the localised electron. 29% of its orbital is on one Pb, with 62% in all on four N nearby. The Pb's 4 bonds to N, of 1.93 Å, lengthen by 0.05 Å.", "The following capture's numbers are only for information, and aren't settled, since the energy of one of its two charges isn't. At a charge of 0 the defect can capture a hole from the valence-band top, which frees 4.25 eV. The atoms then move, by 0.5 amu^½ Å in mass-weighted distance, and give 0.64 eV to phonons, so the emission peaks at 3.61 eV. Of that relaxation, 0.18 eV is the correction for the cell's size, mostly for the ions' polarisation beyond it. The motion and its forces are only those within the cell. By the forces that set off that motion, the phonons' mean energy is 133 meV, and so the Huang–Rhys factor is 4.8. That makes the band 0.69 eV wide at half its height in the cold, and 0.69 eV at 300 K. The two states' parabolas cross 5.1 eV up, which is the classical barrier to capture without light. Any error in HSE06's gap passes into these energies.", "At a charge of 0 the electron is loosely trapped. In our tests such ones came out up to 1.1 eV deeper than in HSE06, so that charge's energy and levels aren't settled.", "These numbers aren't settled, and are only for information. With the Fermi level at the valence-band top, the formation energy came out at 14.39 eV at a charge of 0. A localised carrier's energy is from an orbital of the distorted cell without it, and moves with its band edge from r²SCAN to HSE06. Counted from the valence-band top, the runs put the level (+1/0) at 4.25 eV.", "With the Fermi level at the valence-band top, the formation energy is 21.48 eV at a charge of −1. By these runs that charge is never stable, and in a larger cell the defect may not keep it.", "N₂ is taken as no richer than at 1000 K and 1 bar, and all else is at 0 K.", "The supercell's shape and volume were held, and the strain around this Pb reaches its images, so the formation energies may be too high or too low.", "HSE06 often makes so wide a gap too narrow, by a few tenths of an eV or, in the widest, by over 2 eV, so levels may lie further from one edge or both than is given, and one just inside the true gap may be missed. The edges' error also passes into the formation energies of charged states, and of those with a shallow or localised carrier.", "The chemical potentials rest on energies at 0 K in r²SCAN, by our DFT code, of the elements, the host and any competing phases, each relaxed within its symmetry and searched for lower magnetic states in small cells. Those phases were picked from lists of known and predicted crystals by earlier calculations and learned potentials' estimates, so one may have been missed. Unmeasured cells that seem to be only the host with a little of the guest weren't counted."], "on HSE06": ["Our DFT code then relaxed the perfect cell and four of the defect's structures in HSE06, on the same lattice. The perfect cell's atoms hardly moved. The valence-band top is the perfect cell's highest level, moved by HSE06's step from its k-point to the true top, and the gap of 5.8 eV is HSE06's by our DFT code.", "At each structure's end our DFT code searched for a lower electronic state, with the net spin free. The atoms were held in that search, so it can miss a state that is lower only once they have moved. For the states that count it found none more than 0.03 eV lower.", "With r²SCAN, VASP also relaxed the states that are stable or nearly so in a larger supercell, of 280 atoms whose images lie 13.0 Å apart, and corrected them likewise. That changed their energies by −0.43 eV at +1 and −0.60 eV at 0. HSE06 wasn't run in that cell, and its energies at those charges are given the same changes. A still larger cell might move a level by up to as much again, either way. Any other charge takes the change of the nearest one that was repeated without a trapped carrier. Where its own electron is spread and not trapped, that state takes the change of the one without it.", "As the Fermi level rises through the gap, the defect's charge goes from +1 to 0. (+1/0) lies 4.91 eV above the valence-band top and 0.88 eV below the conduction-band bottom. No negative state was found to be stable in the gap (but no starting structure put a second electron into the first one's distortion).", "Counting from the valence-band top, the study from r²SCAN's energies, in the same gap, has (+1/0) at 4.25 eV. That study's energy at a charge of 0 isn't plain r²SCAN's, whose self-interaction tends to spread a carrier. The trapped electron's energy is taken from its orbital, as calculated in the same structure without that carrier. Not all of that study's levels are settled.", "At a charge of +1, it has 4 N at 1.93 Å, where B had 4 N at 1.56 Å. At a charge of 0, with one unpaired electron and 80% of the atoms' spin on one Pb and four N, it has 4 N at 1.98 Å, where B had 4 N at 1.56 Å.", "The defect's own relaxation in HSE06 gained 0.01 eV at +1, 0.01 eV at 0 and 0.01 eV at −1. With self-interaction taken out, the study in r²SCAN traps an electron 1.54 eV from the conduction-band bottom, at a charge of 0. Methods can differ by half an eV or more on such a carrier, even on one structure.", "At a charge of 0 the defect can capture a hole from the valence-band top, which frees 4.91 eV. The atoms then move, by 0.5 amu^½ Å in mass-weighted distance, and give 0.60 eV to phonons, so the emission peaks at 4.31 eV. Of that relaxation, 0.17 eV is the correction for the cell's size, mostly for the ions' polarisation beyond it. The motion and its forces are only those within the cell. By the forces that set off that motion, the phonons' mean energy is 133 meV, and so the Huang–Rhys factor is 4.5. That makes the band 0.67 eV wide at half its height in the cold, and 0.67 eV at 300 K. The two states' parabolas cross 7.7 eV up, which is the classical barrier to capture without light. Any error in HSE06's gap passes into these energies. Stiff modes rule the phonons' mean energy, so the Huang–Rhys factor is a lower bound. This hybrid's light, as it's calculated here, wasn't checked against measurement.", "HSE06 often makes so wide a gap too narrow, by a few tenths of an eV or, in the widest, by over 2 eV, so levels may lie further from one edge or both than is given, and one just inside the true gap may be missed.", "At a charge of 0 the larger supercell changed the energy by far more than is usual, so the two cells may have relaxed to different structures, and the energies and levels there are less sure."], "on DD-RSH-CAM": ["Our DFT code then relaxed the perfect cell and four of the defect's structures in DD-RSH-CAM, on the same lattice. The perfect cell's atoms hardly moved. The valence-band top is the perfect cell's highest level, moved by DD-RSH-CAM's step from its k-point to the true top, and the gap of 6.5 eV is DD-RSH-CAM's by our DFT code. DD-RSH-CAM's share of exact exchange falls from 100% at short range to 22% at long range, which is the inverse of the crystal's electronic permittivity, and is half way between at 0.3 Å.", "At each structure's end our DFT code searched for a lower electronic state, with the net spin free. The atoms were held in that search, so it can miss a state that is lower only once they have moved. For the states that count it found none more than 0.03 eV lower.", "With r²SCAN, VASP also relaxed the states that are stable or nearly so in a larger supercell, of 280 atoms whose images lie 13.0 Å apart, and corrected them likewise. That changed their energies by −0.43 eV at +1 and −0.60 eV at 0. DD-RSH-CAM wasn't run in that cell, and its energies at those charges are given the same changes. A still larger cell might move a level by up to as much again, either way. Any other charge takes the change of the nearest one that was repeated without a trapped carrier. Where its own electron is spread and not trapped, that state takes the change of the one without it.", "As the Fermi level rises through the gap, the defect's charge goes from +1 to 0. (+1/0) lies 5.48 eV above the valence-band top and 1.06 eV below the conduction-band bottom. No negative state was found to be stable in the gap (but no starting structure put a second electron into the first one's distortion).", "Counting from the valence-band top, the study from r²SCAN's energies, in HSE06's gap of 5.8 eV, has (+1/0) at 4.25 eV. That puts (+1/0) 1.54 eV below HSE06's conduction-band bottom. That study's energy at a charge of 0 isn't plain r²SCAN's, whose self-interaction tends to spread a carrier. The trapped electron's energy is taken from its orbital, as calculated in the same structure without that carrier. Not all of that study's levels are settled.", "At a charge of +1, it has 4 N at 1.93 Å, where B had 4 N at 1.56 Å. At a charge of 0, with one unpaired electron and 81% of the atoms' spin on one Pb and four N, it has 4 N at 1.98 Å, where B had 4 N at 1.56 Å.", "The defect's own relaxation in DD-RSH-CAM gained 0.01 eV at +1, 0.01 eV at 0 and 0.01 eV at −1. With self-interaction taken out, the study in r²SCAN traps an electron 1.54 eV from the conduction-band bottom, at a charge of 0. Methods can differ by half an eV or more on such a carrier, even on one structure.", "At a charge of 0 the defect can capture a hole from the valence-band top, which frees 5.48 eV. The atoms then move, by 0.5 amu^½ Å in mass-weighted distance, and give 0.60 eV to phonons, so the emission peaks at 4.88 eV. Of that relaxation, 0.17 eV is the correction for the cell's size, mostly for the ions' polarisation beyond it. The motion and its forces are only those within the cell. By the forces that set off that motion, the phonons' mean energy is 135 meV, and so the Huang–Rhys factor is 4.5. That makes the band 0.67 eV wide at half its height in the cold, and 0.67 eV at 300 K. The two states' parabolas cross 9.9 eV up, which is the classical barrier to capture without light. Any error in DD-RSH-CAM's gap passes into these energies. Stiff modes rule the phonons' mean energy, so the Huang–Rhys factor is a lower bound. This hybrid's light, as it's calculated here, wasn't checked against measurement.", "At a charge of 0 the larger supercell changed the energy by far more than is usual, so the two cells may have relaxed to different structures, and the energies and levels there are less sure."]}, "run_times": ["HSE06 single point, with a search for lower states, in our DFT code, 2 runs (128 atoms): 84 to 215 s each on 8 vCPUs (AMD EPYC).", "HSE06 relaxation, with a search for lower states, in our DFT code, 5 runs (128 atoms): 81 to 1,337 s each on 8 vCPUs (AMD EPYC, Intel Xeon).", "HSE06 band edges of the host in our DFT code (2 atoms): 5 s on 16 vCPUs (AMD EPYC).", "DD-RSH-CAM single point, with a search for lower states, in our DFT code, 2 runs (128 atoms): 115 to 271 s each on 8 vCPUs (AMD EPYC).", "DD-RSH-CAM relaxation, with a search for lower states, in our DFT code, 5 runs (128 atoms): 178 to 1,700 s each on 8 vCPUs (AMD EPYC, Intel Xeon).", "DD-RSH-CAM band edges of the host in our DFT code (2 atoms): 8 s on 16 vCPUs (AMD EPYC).", "HSE06 single point of a reference in our DFT code, 2 runs (1 to 12 atoms): 19 to 34 s each on 8 vCPUs (AMD EPYC).", "r²SCAN single point, with a search for lower states, in our DFT code, 3 runs (128 atoms): 38 to 154 s each on 8 vCPUs (AMD EPYC, Intel Xeon).", "r²SCAN single point of a reference in our DFT code, 2 runs (1 to 12 atoms): 3 s each on 8 vCPUs (AMD EPYC)."]}